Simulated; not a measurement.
{"formula": "Sr7Zr(BO3)6", "space_group": "R-3", "property": "elastic stiffness", "method": {"name": "r²SCAN, from the stresses under strains of about 1% with the atoms relaxed, at 0 K", "program": "dft", "known_error": "In our tests of r²SCAN on semiconductors and insulators without moments, the bulk modulus was typically 6% from the measured one (167 crystals), and the shear modulus 4%, mostly too high (57)."}, "notes": ["The constants are the independent ones, in Voigt's notation, with x along a and y in the plane of a and b.", "The first three moduli are a polycrystal's, as Hill's means of Reuss's and Voigt's bounds, and they give the sound speeds and the Debye temperature. The hydrostatic bulk modulus is a single crystal's, in the limit of zero pressure. The minimum conductivity is Cahill's estimate of what vibrations alone would carry in the same solid fully disordered, at high temperature, and isn't the crystal's.", "An elastically stable crystal can still have unstable vibrations.", "The remaining notes are on the crystal's structure and ground state.", "The gap in r²SCAN is typically 20 to 30% too narrow, by our tests."], "structure": {"cell": {"a": 12.511, "c": 9.448}, "sites": [["Sr", "3a", 0, 0, 0], ["Sr", "18f", 0.0415, 0.4618, 0.3177], ["Zr", "3b", 0, 0, 0.5], ["B", "18f", 0.055, 0.1997, 0.2426], ["O", "18f", 0.0093, 0.7441, 0.7973], ["O", "18f", 0.0423, 0.1575, 0.3837], ["O", "18f", 0.0501, 0.8678, 0.1564]], "relaxed_in": "r²SCAN", "starting_structure": "a calculated one from the Materials Cloud three-dimensional crystals database, as copied in the data set Massive Atomic Diversity"}, "values": {"bulk_modulus_GPa": 43.9, "shear_modulus_GPa": 38.2, "young_modulus_GPa": 88.8, "poisson_ratio": 0.16, "elastically_stable": true, "elastic_constants_GPa": {"C11": 87.5, "C12": 18.3, "C13": 19.9, "C33": 106, "C44": 43.6, "C14": -8.1, "C15": 3.3}, "density_g_per_cm3": 4.11, "hydrostatic_bulk_modulus_GPa": 43.7, "bulk_modulus_bounds_GPa": [43.7, 44.1], "shear_modulus_bounds_GPa": [37.1, 39.2], "universal_anisotropy_index": 0.28, "bulk_over_shear_modulus": 1.15, "young_moduli_along_x_y_z_GPa": [78.8, 78.8, 98.2], "linear_compressibilities_along_x_y_z_per_TPa": [8.26, 8.26, 6.35], "longitudinal_sound_speed_km_per_s": 4.8, "transverse_sound_speed_km_per_s": 3.05, "mean_sound_speed_km_per_s": 3.35, "debye_temperature_K": 421, "minimum_lattice_thermal_conductivity_W_per_m_K": 1.1}, "ground_state": {"method": "r²SCAN", "program": "dft", "energy_above_hull_meV_per_atom": 0, "magnetic_order": "none"}, "run_times": {"this_property": ["r²SCAN relaxation in a fixed cell for the elastic constants, 5 runs (32 atoms, 54 k-points): from 14 s (4 steps) to 44 s (6 steps) on 16 vCPUs (AMD EPYC), summing to 2.7 min."]}}